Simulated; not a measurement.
{"formula": "Sc4AsSe3", "space_group": "I4/mmm", "property": "Bader charges", "method": {"name": "r²SCAN, with Bader's analysis of the density", "program": "our DFT code", "known_error": "In our tests on over 100 crystals, our DFT code's and VASP's mean charges of an element differed by 0.01 e in the median, and by about 0.3 e at most, in perchlorates, where our DFT code's match a calculation with all the electrons."}, "notes": ["A Bader charge is not an oxidation state: in a salt it's usually smaller, and in an alloy it also counts how the atoms share the space.", "Our own script averages the atoms' charges, and gives any maximum of the density on a bond between two like atoms of a non-metal or metalloid to those atoms.", "Electrons between the atoms, as in an electride, count as an atom's unless the density has a maximum there."], "values": {"mean_charges_e": {"Sc": 1.61, "As": -1.89, "Se": -1.52}, "mean_basin_volumes_Å3": {"Sc": 11.4, "As": 30.3, "Se": 29.2}}, "structure": {"cell": {"a": 5.459, "c": 10.963}, "sites": [["Sc", "4c", 0, 0.5, 0], ["Sc", "4e", 0, 0, 0.2395], ["As", "2a", 0, 0, 0], ["Se", "2b", 0, 0, 0.5], ["Se", "4d", 0, 0.5, 0.25]], "relaxed_in": "r²SCAN", "starting_structure": "a calculated one, made by putting other elements into a structure from the Materials Project or the Crystallography Open Database and relaxing it with the learned potential PET-OMat"}, "ground_state": {"method": "r²SCAN", "program": "our DFT code", "energy_above_hull_meV_per_atom": 11, "magnetic_order": "none"}, "run_times": {"this_property": ["Our DFT code, r²SCAN single point with Bader charges (8 atoms, 600 k-points): 19 s on 4 vCPUs (AMD EPYC)."]}}